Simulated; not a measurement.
{"formula": "AcPaHfS6", "space_group": "P-31c", "property": "orbital make-up of the electronic states", "method": {"name": "r²SCAN+rVV10, with Löwdin's projections of the states", "program": "our DFT code", "known_error": "In our tests on 61 crystals, our DFT code and VASP agreed within 0.05 eV on a centre and 1 point on a share nine times in ten, but another choice of orbitals often changes a share by 10 to 60% of itself, and typically moves a centre by 0.1 eV, or by 0.3 for an early metal's d and 0.7 for a metal's p."}, "notes": ["Our DFT code projects the states on free atoms' orbitals, made orthogonal by Löwdin's method, and our own script averages over energy, so counts and shares are approximate.", "A shell's centre is the mean energy of the middle 80% of its filled states, over all its element's atoms, and its marks are the means around their 10% and 90% points. Its count includes its share of the bonds, so a formally empty shell has one too.", "In reality the 5f states of Pa are much changed by spin–orbit coupling and by correlation, which are left out, so their figures are only a rough guide.", "The shares of the highest filled and the lowest empty state are means over any states that are degenerate with them. Those within 0.3 eV can differ, since a flatter band nearby can outweigh that state.", "The rest of the states lies in shells that aren't named, such as most elements' outer s, or in no orbital, as between the atoms. Most metals' empty p shells aren't projected on, so their neighbours' counts and shares take in part of that weight.", "The d shells of Ac and Pa are wide enough to take in part of the neighbours' states, so their weight in the filled states can be too high.", "The f shell of Ac is empty in the free atom, so its count is mixed in from other states, and its weight in the filled states depends much on the projection.", "These states are calculated without spin–orbit coupling, which would split Hf 5d.", "The remaining notes are on the crystal's structure and ground state.", "Few compounds of Pa have been made, so a missing competing phase is likelier than usual.", "The gap in r²SCAN+rVV10 is typically 20 to 30% too narrow, by our tests.", "With spin–orbit coupling a gap in r²SCAN+rVV10 is usually too narrow, so it needn't be nearer the real one than the gap without."], "values": {"filled_shells": {"Ac 6d": {"electrons_per_atom": 1.5, "centre_eV": null, "lower_mark_eV": null, "upper_mark_eV": -0.8}, "Ac 5f": {"electrons_per_atom": 0.5, "centre_eV": -2.61, "lower_mark_eV": -11.0, "upper_mark_eV": -0.5}, "Pa 6d": {"electrons_per_atom": 2.7, "centre_eV": null, "lower_mark_eV": null, "upper_mark_eV": -1.1}, "Pa 5f": {"electrons_per_atom": 1.7, "centre_eV": -0.97, "lower_mark_eV": -3.3, "upper_mark_eV": -0.3}, "Hf 5d": {"electrons_per_atom": 2.5, "centre_eV": null, "lower_mark_eV": null, "upper_mark_eV": -1.2}, "S 3p": {"electrons_per_atom": 4.5, "centre_eV": -1.65, "lower_mark_eV": -3.1, "upper_mark_eV": -0.3}}, "shares_within_0.3_eV_of_the_valence_band_top_percent": {"S 3p": 86, "Pa 5f": 6, "Pa 6d": 2, "Ac 6d": 1, "Hf 5d": 1, "Ac 5f": 1, "the rest": 2}, "shares_within_0.3_eV_of_the_conduction_band_bottom_percent": {"Pa 5f": 82, "Hf 5d": 8, "S 3p": 4, "Ac 6d": 2, "Pa 6d": 1, "the rest": 2}, "shares_of_the_highest_filled_state_percent": {"S 3p": 88, "Pa 5f": 5, "Pa 6d": 2, "Ac 6d": 1, "Ac 5f": 1, "the rest": 2}, "shares_of_the_lowest_empty_state_percent": {"Pa 5f": 83, "Hf 5d": 8, "Ac 6d": 4, "S 3p": 4, "the rest": 2}}, "structure": {"cell": {"a": 6.703, "c": 12.56}, "sites": [["Ac", "2b", 0, 0, 0], ["Pa", "2c", "1/3", "2/3", 0.25], ["Hf", "2d", "2/3", "1/3", 0.25], ["S", "12i", 0.0109, 0.3765, 0.6323]], "relaxed_in": "r²SCAN+rVV10", "starting_structure": "a calculated one from the Alexandria database"}, "ground_state": {"method": "r²SCAN+rVV10", "program": "our DFT code", "energy_above_hull_meV_per_atom": 59, "magnetic_order": "none"}, "notes_on_the_results": {"notes": ["Part of Ac 6d lies far down, among the s bands, which pull its lower mark down to −11.4 eV, and can pull its centre too, which comes out at −3.67 eV, so neither is given as a value.", "Part of Pa 6d lies far down, among the s bands, which pull its lower mark down to −11.5 eV, and can pull its centre too, which comes out at −4.06 eV, so neither is given as a value.", "Part of Hf 5d lies far down, among the s bands, which pull its lower mark down to −10.5 eV, and can pull its centre too, which comes out at −3.09 eV, so neither is given as a value.", "Energies are from the valence-band top, and states are counted down to −12 eV, or −17 for Ac 6d, Pa 6d, Hf 5d and S 3p. A shell may have gaps between its marks, so its centre is a mean and needn't be a level. Weight in a distant band can pull a mark far out, and the centre too."]}, "run_times": {"this_property": ["Our DFT code, r²SCAN+rVV10 single point with density of states (18 atoms, 75 k-points, 500-point k-mesh for the density of states): 69 s on 16 vCPUs (Intel Xeon)."]}}